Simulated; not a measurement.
{"formula": "Ga2O3", "space_group": "C2/m", "property": "point defect", "of": {"defect": "Ta on Ga's site", "site": ["Ga", "4i", 0.3413, 0, 0.1855]}, "method": {"name": "HSE06 supercell at one k-point, with the atoms relaxed from where r²SCAN left them after a search in PBEsol, and corrected for its size, with r²SCAN's changes of energy in a larger supercell of 160 atoms", "program": "VASP 6.6.1, with our DFT code for the band gap and the permittivities, and pydefect 0.10.1 for the correction", "known_error": "This sort of defect wasn't checked systematically, but donors' levels deeper than 0.1 eV were 0.3 eV from measured ones on average, and anion vacancies' 0.5 eV; those tests had no larger supercell and no relaxation in the hybrid. This method failed a later check on impurities of many sorts, though it would have passed without the cases in Ge. It missed 11 of 52 measured levels, and we allowed at most a fifth. With each missed one put at a band edge, it was off by 17% of the gap on average, and a guess of mid-gap by 24%. That leaves out 54 more, which it hadn't settled or hadn't been run for. Of the 33 in hosts other than Ge it missed 2, and was off by 9%, against that guess's 24%."}, "notes": ["Where Ta has a partly filled d or f shell, its levels are less sure, since its starting structures and spins are r²SCAN's, and a hybrid too can misplace such a shell.", "Only the nearest neighbours are listed, so longer bonds may be left out. An element's sites are numbered in the order in which the structure lists them.", "The remaining notes are on the crystal's structure and ground state.", "The gap in r²SCAN is typically 20 to 30% too narrow, by our tests."], "caution": "Some of these results are doubtful; see the notes after them.", "values": {"host_band_gap_eV": 4.21, "stable_charges": null, "transition_levels": [{"charges": "+2/+1", "above_valence_band_eV": null, "below_conduction_band_eV": null}, {"charges": "+1/0", "above_valence_band_eV": null, "below_conduction_band_eV": null}]}, "structure": {"cell": {"a": 12.255, "b": 3.039, "c": 5.808, "beta": 103.81}, "sites": [["Ga", "4i", 0.0905, 0, 0.2948], ["Ga", "4i", 0.3413, 0, 0.1855], ["O", "4i", 0.1642, 0, 0.6092], ["O", "4i", 0.1733, 0, 0.0635], ["O", "4i", 0.4963, 0, 0.7562]], "relaxed_in": "r²SCAN", "starting_structure": "a measured one from the Crystallography Open Database"}, "ground_state": {"method": "r²SCAN", "program": "our DFT code", "energy_above_hull_meV_per_atom": 0, "magnetic_order": "none"}, "notes_on_the_results": {"notes": ["Charges from +2 to 0 were calculated, in a supercell of 80 atoms whose images lie 9.5 Å apart. There, at one mean-value k-point, away from Γ, VASP relaxed 24 defect structures with PBEsol, and then, with r²SCAN, the best at each charge that the defect held. A relaxation stops, often at its first step in the second functional, once it is predicted to gain under 4 meV more in the first or 8 meV in the second, and that gain is counted. One that runs out of steps may have up to 50 meV left. The size correction (after Kumagai and Oba) uses a static permittivity of 10.0 to 12.4 by axis. Each of two sites of Ga had its own search through the charges. The numbers here are for the site Ga2, on which the defect costs least in PBEsol at a charge of +2.", "VASP then relaxed the perfect cell and three of the defect's structures in HSE06, on the same lattice. The perfect cell's atoms moved by up to 0.01 Å, which gained 0.03 eV, and the defect's structures were given the same moves beforehand. The valence-band top is the perfect cell's highest level, moved by r²SCAN's step from its k-point to the true top. The gap of 4.21 eV is HSE06's by our DFT code on r²SCAN's structure, plus the 0.03 eV by which relaxing widened it at the cell's k-point.", "With r²SCAN, VASP also relaxed the states that are stable or nearly so in a larger supercell, of 160 atoms whose images lie 12.2 Å apart, and corrected them likewise. That changed their energies by 0.00 eV at +2 and −0.01 eV at +1. HSE06 wasn't run in that cell, and its energies at those charges are given the same changes.", "As the Fermi level rises through the gap, the defect's charge seems to go from +2 to +1, then 0. (+2/+1) isn't settled: at a charge of +1, the study in r²SCAN, with self-interaction taken out, traps its electron, and the hybrid binds it less than that study does, and by under 0.6 eV if at all, starting from a structure from that study. (+1/0) isn't settled: at a charge of +1, the study in r²SCAN, with self-interaction taken out, traps its electron, and the hybrid binds it less than that study does, and by under 0.6 eV if at all, starting from a structure from that study. It isn't known whether the defect can turn negative.", "Counting from the valence-band top, the study from r²SCAN's energies, in HSE06's gap of 4.18 eV on r²SCAN's structure, has (+2/+1) at 3.27 eV; (+1/0) not settled. That study's energy at a charge of +1 isn't plain r²SCAN's, whose self-interaction tends to spread a carrier. The trapped electron's energy is taken from its orbital, as calculated in the same structure without that carrier.", "At a charge of +2, it has 6 O at 1.92 to 2.07 Å, where Ga had 6 O at 1.94 to 2.08 Å.", "The defect's own relaxation in HSE06 gained 0.04 eV at +2. With self-interaction taken out, the study in r²SCAN traps an electron 0.91 eV from the conduction-band bottom, at a charge of +1. Methods can differ by half an eV or more on such a carrier, even on one structure.", "The levels on the other site are only for information, and are from r²SCAN's energies in the first supercell, counted from HSE06's valence-band top. On Ga1 it costs 0.67 eV more in mid-gap, and has (+2/+1) at 3.42 eV; (+1/0) not settled. So a lower state on another site may have been missed.", "These further numbers aren't settled. A state at a charge of +1 isn't counted, since a carrier is bound less than in r²SCAN with its self-interaction taken out. If it is counted, then by HSE06's own states, at +2 and +1, (+2/+1) lies 0.43 eV below the conduction-band bottom.", "HSE06 often makes so wide a gap too narrow, by a few tenths of an eV or, in the widest, by over 2 eV, so levels may lie further from one edge or both than is given, and one just inside the true gap may be missed."]}, "run_times": {"this_property": ["Our DFT code, r²SCAN single point (10 atoms, 96 k-points): 14 s on 4 vCPUs (Intel Xeon).", "Our DFT code, HSE06 single point with band energies (10 atoms, 72 k-points, bands at 5 k-points): 32 s on 16 vCPUs (Intel Xeon).", "Our DFT code, r²SCAN single point with band energies (10 atoms, 200 k-points, bands at 4 k-points): 5 s on 4 vCPUs (Intel Xeon).", "Our DFT code, r²SCAN DFPT Γ-point phonons, permittivity and Born charges with their ground state (10 atoms, 96 k-points, 96-point k-mesh for the density and further k-points of its own for the field's response): 20 s on 16 vCPUs (Intel Xeon).", "pydefect, finite-size charge corrections, 23 runs: 2 to 6 s each on 4 vCPUs (AMD EPYC), summing to 65 s.", "Its runs, timed or not, include those on the perfect crystal, and the semilocal search for the defect's structures."]}}